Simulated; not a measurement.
{"formula": "InGaAl2O6", "space_group": "C2/c", "property": "elastic stiffness", "method": {"name": "r²SCAN, from the stresses under strains of about 1% with the atoms relaxed, at 0 K", "program": "dft", "known_error": "In our tests of r²SCAN on semiconductors and insulators without moments, the bulk modulus was typically 6% from the measured one (167 crystals), and the shear modulus 4%, mostly too high (57)."}, "notes": ["The constants are the independent ones, in Voigt's notation, with x along a and y in the plane of a and b.", "The first three moduli are a polycrystal's, as Hill's means of Reuss's and Voigt's bounds, and they give the sound speeds and the Debye temperature. The hydrostatic bulk modulus is a single crystal's, in the limit of zero pressure. The minimum conductivity is Cahill's estimate of what vibrations alone would carry in the same solid fully disordered, at high temperature, and isn't the crystal's.", "An elastically stable crystal can still have unstable vibrations.", "The remaining notes are on the crystal's structure and ground state.", "The gap of an oxide of Zn, Cd, In or tetravalent Sn in r²SCAN is often half the real one."], "values": {"bulk_modulus_GPa": 125, "shear_modulus_GPa": 66.0, "young_modulus_GPa": 168, "poisson_ratio": 0.28, "elastically_stable": true, "elastic_constants_GPa": {"C11": 228, "C12": 71.8, "C13": 66.0, "C22": 188, "C23": 105, "C33": 232, "C44": 79.4, "C55": 83.5, "C66": 54.6, "C15": -31.8, "C25": 16.2, "C35": -4.4, "C46": 20.9}, "density_g_per_cm3": 4.79, "hydrostatic_bulk_modulus_GPa": 125, "bulk_modulus_bounds_GPa": [125, 126], "shear_modulus_bounds_GPa": [61.5, 70.5], "universal_anisotropy_index": 0.75, "bulk_over_shear_modulus": 1.9, "young_moduli_along_x_y_z_GPa": [180, 125, 169], "linear_compressibilities_along_x_y_z_per_TPa": [2.93, 2.93, 2.17], "longitudinal_sound_speed_km_per_s": 6.67, "transverse_sound_speed_km_per_s": 3.71, "mean_sound_speed_km_per_s": 4.13, "debye_temperature_K": 544, "minimum_lattice_thermal_conductivity_W_per_m_K": 1.5}, "structure": {"cell": {"a": 8.796, "b": 10.137, "c": 5.746, "beta": 115.26}, "sites": [["In", "4e", 0, 0.1039, 0.25], ["Ga", "4e", 0, 0.8022, 0.25], ["Al", "8f", 0.1332, 0.4234, 0.1808], ["O", "8f", 0.109, 0.252, 0.0839], ["O", "8f", 0.1161, 0.4431, 0.4733], ["O", "8f", 0.1305, 0.073, 0.6706]], "relaxed_in": "r²SCAN", "starting_structure": "a calculated one from the Alexandria database"}, "ground_state": {"method": "r²SCAN", "program": "dft", "energy_above_hull_meV_per_atom": 104, "magnetic_order": "none"}, "run_times": {"this_property": ["r²SCAN relaxation in a fixed cell for the elastic constants, 2 runs (20 atoms, 80 k-points): 3 s (3 steps) and 4 s (5 steps) on one H100 GPU.", "r²SCAN relaxation in a fixed cell for the elastic constants, 2 runs (20 atoms, 80 k-points, 5 steps): 40 to 72 s each on 4 vCPUs (Intel Xeon).", "r²SCAN relaxation in a fixed cell for the elastic constants, 5 runs (20 atoms, 80 k-points): from 17 s (5 steps) to 58 s (6 steps) on 16 vCPUs (Intel Xeon), summing to 3.4 min.", "Together these used 62 vCPU-minutes and 7 s of an H100."]}}